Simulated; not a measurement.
{"formula": "KCeNbO5", "space_group": "C2/c", "property": "relaxed structure and formation energy", "method": {"name": "r²SCAN", "program": "dft", "known_error": "On oxides and halides in our tests, it missed measured formation enthalpies by 0.07 eV per atom and volumes by 1% on average. Its competing phases and elements may have used any of our builds. Put on one zero, their energies agreed within 0.13 meV per atom in nine of ten, but about one magnetic run in fifty ended in another state."}, "notes": ["A learned potential took the relaxation's first steps, and DFT finished it. No distortion of lower symmetry was looked for, except any that an order of spins or orbitals brings, so the crystal may be unstable against one.", "The hull is built from a list of measured and predicted phases of these elements, in the same method. Most of those were relaxed by a learned potential and then loosely by DFT, which in a few left the potential's cell as it was.", "In our tests the cohesive energies of 22 transition metals missed by 0.4 eV per atom on average, and a compound carries its elements' errors in proportion.", "A label such as O1 counts that element's sites, in the structure's order.", "The formation energy is relative to bcc K, fcc Ce, bcc Nb and O₂ molecules.", "Our list of phases has no other structure of this formula, so none was compared.", "The gap in r²SCAN is typically 20 to 30% too narrow, by our tests."], "values": {"formation_energy_eV_per_atom": -3.015, "energy_above_hull_meV_per_atom": 115, "cohesive_energy_eV_per_atom": 6.2, "band_gap_eV": 2.32, "gap_is_direct": true, "least_direct_gap_eV": 2.32, "density_g_per_cm3": 4.12, "volume_Å3_per_atom": 17.76, "magnetic_order": "none", "dimensions_of_bonding": 3, "is_polar": false, "nearest_neighbours_Å": {"Nb–O": 1.85, "Ce–O": 2.11, "K–O": 2.67}, "neighbours": {"K": "7 O at 2.67 to 2.99 Å", "Ce": "6 O (2 at 2.11, 2 at 2.33 and 2 at 2.34 Å) [CeO₆ octahedron, uneven bonds]", "Nb": "4 O (2 at 1.85 and 2 at 1.86 Å) [NbO₄ tetrahedron]", "O1": "2 Ce at 2.11 Å (143° apart) and 1 K at 2.67 Å", "O2": "1 Nb at 1.86 Å, 1 Ce at 2.34 Å and 2 K at 2.83 and 2.99 Å", "O3": "1 Nb at 1.85 Å, 1 Ce at 2.33 Å and 1 K at 2.91 Å"}, "shortest_distances_of_other_pairs_Å": {"K–Nb": 3.62, "Ce–Nb": 3.79, "K–Ce": 3.89}, "lowest_mixture_of_other_formulas": [{"formula": "KNbO3", "space_group": "R3m", "share_of_atoms": 0.625, "formation_energy_eV_per_atom": -2.777, "structure_is_from": "the Materials Project"}, {"formula": "CeO2", "space_group": "Fm-3m", "share_of_atoms": 0.375, "formation_energy_eV_per_atom": -3.718, "structure_is_from": "the Materials Project"}], "energy_above_that_mixture_meV_per_atom": 115}, "structure": {"cell": {"a": 7.609, "b": 10.174, "c": 8.014, "beta": 113.65}, "sites": [["K", "4e", 0, 0.3281, 0.25], ["Ce", "4a", 0, 0, 0], ["Nb", "4e", 0, 0.6842, 0.25], ["O", "4e", 0, 0.0659, 0.25], ["O", "8f", 0.098, 0.21, 0.6188], ["O", "8f", 0.186, 0.4254, 0.9078]], "relaxed_in": "r²SCAN", "before_relaxation": {"source": "a calculated one from the Alexandria database", "space_group": "C2/c", "cell": {"a": 7.763, "b": 10.259, "c": 8.124, "beta": 113.91}, "sites": [["K", "4e", 0, 0.3257, 0.25], ["Ce", "4a", 0, 0, 0], ["Nb", "4e", 0, 0.683, 0.25], ["O", "4e", 0, 0.0621, 0.25], ["O", "8f", 0.0915, 0.211, 0.6132], ["O", "8f", 0.1889, 0.4277, 0.903]]}}, "notes_on_the_results": {"notes": ["Through its 6 O, Ce shares corners with 2 Ce (Ce–O–Ce 143°) and 4 Nb. Through its 4 O, Nb shares corners with 4 Ce. That count leaves out K.", "No moments survive from a start with parallel spins.", "The band gap is direct, at the zone-boundary point k = (0, 1, 0). The conduction bands are as low at Γ, to within 0.01 eV. Here k is in the reciprocal axes of the conventional cell."]}, "run_times": {"relaxation_and_ground_state": ["The learned potential PET-MAD, first guess at the structure, which DFT may not use (16 atoms): 9 s on 4 vCPUs (AMD EPYC).", "r²SCAN single point (16 atoms, 36 k-points, spin-polarised): 28 s on 4 vCPUs (Intel Xeon).", "r²SCAN single point (16 atoms, 150 k-points): 11 s on 16 vCPUs (Intel Xeon).", "r²SCAN relaxation (16 atoms, 36 k-points, 5 steps): 9 s on 16 vCPUs (Intel Xeon).", "r²SCAN single point with band energies, 2 runs (16 atoms, 36 k-points): 10 s (bands at 77 k-points) and 10 s (bands at 43 k-points) on 16 vCPUs (Intel Xeon).", "Together these used 13 vCPU-minutes."]}}